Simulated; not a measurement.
{"formula": "YMg11In", "space_group": "C2/m", "property": "Bader charges", "method": {"name": "r²SCAN, with Bader's analysis of the density", "program": "our DFT code", "known_error": "In our tests on over 100 crystals, our DFT code's and VASP's mean charges of an element differed by 0.01 e in the median, and by about 0.3 e at most, in perchlorates, where our DFT code's match a calculation with all the electrons."}, "notes": ["Sites are numbered by element in the order of the structure's list, and are given only where an element's atoms differ by 0.05 e or more.", "A Bader charge is not an oxidation state: in a salt it's usually smaller, and in an alloy it also counts how the atoms share the space.", "Our own script averages the atoms' charges, and gives any maximum of the density on a bond between two like atoms of a non-metal or metalloid to those atoms.", "Electrons between the atoms, as in an electride, count as an atom's unless the density has a maximum there."], "values": {"mean_charges_e": {"Y": 1.34, "Mg": 0.76, "In": -4.8}, "charges_of_unlike_sites_e": {"Mg1": 0.93, "Mg2": 0.8, "Mg3": 0.73, "Mg4": 0.71}, "mean_basin_volumes_Å3": {"Y": 23.3, "Mg": 15.0, "In": 68.4}, "electrons_outside_the_atoms_per_formula_unit": 4.84}, "structure": {"cell": {"a": 5.839, "b": 14.469, "c": 7.727, "beta": 111.49}, "sites": [["Y", "2a", 0, 0, 0], ["Mg", "2c", 0, 0, 0.5], ["Mg", "4e", 0.25, 0.25, 0], ["Mg", "8j", 0.1078, 0.3949, 0.211], ["Mg", "8j", 0.1728, 0.1759, 0.3524], ["In", "2d", 0, 0.5, 0.5]], "relaxed_in": "r²SCAN", "starting_structure": "a calculated one from the Alexandria database"}, "ground_state": {"method": "r²SCAN", "program": "our DFT code", "energy_above_hull_meV_per_atom": 52, "magnetic_order": "none"}, "notes_on_the_results": {"notes": ["The density has maxima away from the nuclei, whose 4.84 electrons per formula unit belong to no atom.", "The basins leave out 16% of the cell, where the density is under 0.001 electrons per bohr³ or belongs to no atom."]}, "run_times": {"this_property": ["Our DFT code, r²SCAN single point with Bader charges (13 atoms, 375 k-points): 19 s on 16 vCPUs (AMD EPYC)."]}}